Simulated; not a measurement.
{"molecule": "HfCl2I", "what": "The cross section and rate for the ionisation of dichloroiodohafnium by electrons, with its polarisability, in the gas", "formula": "Cl2HfI", "about": "Each species is calculated as one molecule in vacuum, in its lowest form found. Molecules are chosen to fill series, and some have never been made.", "series": ["The ions of MCl2I, in the gas", "The ions of HfCl2X, in the gas", "The ions of HfClₙI, in the gas", "The ions of HfCl₃₋ₙIₙ, in the gas"], "method": {"structure": "The lowest form found of the neutral, a doublet, from starts that the learned potential OrbMol-v2 proposed. It was relaxed in ωB97X-D3(BJ), in PySCF.", "cross_section": "The binary-encounter-Bethe (BEB) model of Kim and Rudd (Phys. Rev. A 50, 3954), a formula with no fitted constant, on the binding and kinetic energies of Hartree–Fock orbitals from PySCF 2.15.1. Those are in def2-TZVP. The level with the largest share (100%) of the orbital that ωB97X-D3(BJ)'s ion lacks is moved to ωB97M-V's vertical ionisation energy, as is any that lies above that, and the others keep Hartree–Fock's energies, which are often too deep. The rates depend strongly on those levels, so they're rougher than the peak. It's the total over all the ions that a collision gives, but leaves out excitation followed by autoionisation. Orbitals of like energies are listed together. Atoms beyond Ne have that basis uncontracted, and SBKJC core potentials, after Huo and Kim (Chem. Phys. Lett. 319, 576). Ionisation from those cores is left out.", "on_G₀W₀'s_levels": "The same sum, on ωB97X-D3(BJ)'s orbitals in that basis, with their binding energies from PySCF's G₀W₀ (density-fitted, by analytic continuation), and with no level moved. Each estimates a band of the photoelectron spectrum, without spin–orbit coupling, though beyond about 20 eV a real band often breaks up into satellites. Levels that DFT puts deeper than 40 eV only keep DFT's energies, and are marked so. A level's make-up is Löwdin's, in the free atoms' orbitals. Each spin has levels of its own, which only roughly stand for the ion's multiplets.", "dipole_and_polarisability": "ωB97M-V without its VV10 term, in PySCF, with all electrons in x2c-TZVPPall and diffuse functions. The polarisability is the electronic part alone, from the dipole in small static fields."}, "checks_against_measurements": ["On 1 measured peak cross section of a transition metal's compound, BEB on Hartree–Fock's levels is off by 0.30 Å² (2.0%), but that is too few to judge. BEB on G₀W₀'s levels is off by 9.7%.", "The rates, and the cross sections away from the peak, aren't checked.", "On 23 measured first photoelectron bands of transition metals' compounds (mostly closed shells), G₀W₀ is off by a mean of 0.25 eV (2.6%) and at most 0.7 eV, which passes the limit of 5% that was set beforehand. Their deeper levels aren't checked.", "On 16 measured polarisabilities (of hydrides, halides, three metallocenes and OsO4), ωB97M-V is off by a mean of 0.31 Å³ (3.6%), which passes the limit of 6% that was set beforehand, as do its trends. It had no case like this one, so this counts as unchecked."], "vertical_ionisation_energy_eV": {"ωB97M-V": 7.84, "PBE0-D3(BJ)": 7.81, "r²SCAN-D4": 7.85, "B2GP-PLYP-D3(BJ)": 7.73, "CCSD(T)": 7.75}, "Hartree–Fock_orbitals_[binding_eV,kinetic_eV,electrons]": [[9.2, 27.8, 1, "moved to the ionisation energy"], [10.8, 13.0, 4], [12.0, 17.0, 2], [13.1, 22.3, 5], [13.5, 21.8, 3], [14.1, 26.0, 2], [14.8, 23.7, 2], [24.5, 11.0, 2], [29.5, 15.8, 4], [45.3, 44.6, 1], [46.7, 42.9, 5], [83.1, 33.1, 2]], "BEB_cross_section_Å²": {"8 eV": 0.0205, "10 eV": 0.285, "12 eV": 0.913, "15 eV": 3.13, "20 eV": 7.15, "30 eV": 11.7, "50 eV": 14.8, "70 eV": 15.0, "100 eV": 14.1, "200 eV": 10.7, "500 eV": 6.07, "1000 eV": 3.63}, "its_peak": {"eV": 64, "Å²": 15.1}, "BEB_rate_coefficient_for_Maxwellian_electrons_m³_per_s": {"kT = 2 eV": {"value": 5.9e-16, "with_the_methods'_highest_and_lowest_ionisation_energies": [5.9e-16, 6.1e-16]}, "kT = 3 eV": {"value": 4.3e-15, "with_the_methods'_highest_and_lowest_ionisation_energies": [4.3e-15, 4.4e-15]}, "kT = 5 eV": {"value": 2.6e-14, "with_the_methods'_highest_and_lowest_ionisation_energies": [2.6e-14, 2.6e-14]}, "kT = 10 eV": {"value": 1.2e-13, "with_the_methods'_highest_and_lowest_ionisation_energies": [1.2e-13, 1.2e-13]}}, "on_G₀W₀'s_levels": {"G₀W₀_levels_[binding_eV,kinetic_eV,electrons,make-up]": [[7.9, 27.2, 1, "70% Hf 5d, 26% Hf 6s"], [10.5, 13.5, 4, "89% I 5p"], [11.5, 17.9, 2, "74% I 5p"], [12.4, 22.6, 4, "94% Cl 3p"], [12.7, 22.0, 4, "82% Cl 3p"], [13.2, 26.1, 2, "82% Cl 3p"], [13.9, 23.6, 2, "79% Cl 3p"], [21.1, 11.2, 2, "90% I 5s"], [24.8, 15.8, 4, "89% Cl 3s"], [42.2, 43.3, 3, "98% Hf 5p", "DFT's"], [42.7, 43.1, 3, "98% Hf 5p", "DFT's"], [74.7, 33.6, 2, "99% Hf 5s", "DFT's"]], "BEB_cross_section_Å²": {"8 eV": 0.0148, "10 eV": 0.279, "12 eV": 1.12, "15 eV": 3.93, "20 eV": 8.23, "30 eV": 13.2, "50 eV": 16.4, "70 eV": 16.5, "100 eV": 15.5, "200 eV": 11.6, "500 eV": 6.55, "1000 eV": 3.91}, "its_peak": {"eV": 62, "Å²": 16.6}, "BEB_rate_coefficient_for_Maxwellian_electrons_m³_per_s": {"kT = 2 eV": 7e-16, "kT = 3 eV": 5.1e-15, "kT = 5 eV": 3e-14, "kT = 10 eV": 1.4e-13}, "agreement": "Its first level, at 7.88 eV, is 1% above ωB97M-V's vertical ionisation energy. Its peak is 10% above that on Hartree–Fock's levels, and its rate at kT = 3 eV is 19% above theirs."}, "in_ωB97M-V": {"dipole_moment_D": 0.31, "mean_polarisability_Å³": 15.6}, "atoms_in_ωB97X-D3(BJ)_Å": "Hf 0.000 0.000 0.000; Cl 0.519 -2.262 0.117; Cl -2.116 0.654 -0.704; I 1.807 1.827 0.678", "run_times": ["ωB97X-D3(BJ) relaxations of a neutral species, with its vibrations, and its single points in four functionals and with spin–orbit coupling, and its ions at that structure, its Hartree–Fock orbitals and its dipole in small fields, in PySCF (4 atoms): 417 s on 8 vCPUs (Intel Xeon).", "ωB97X-D3(BJ) single points of a neutral and its cation, with the neutral's Hartree–Fock orbitals and G0W0 levels, in PySCF (4 atoms): 111 s on 4 vCPUs (AMD EPYC)."]}